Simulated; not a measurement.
{"formula": "LaPtAuSn2", "space_group": "P4/nmm", "property": "relaxed structure and formation energy", "method": {"name": "r²SCAN", "program": "dft", "known_error": "On alloys and other crystals with few anions or none in our tests, it missed measured formation enthalpies by 0.05 eV per atom and volumes by 1.5% on average. Its competing phases and elements may have used any of our builds. Put on one zero, their energies agreed within 0.13 meV per atom in nine of ten, but about one magnetic run in fifty ended in another state."}, "notes": ["A learned potential took the relaxation's first steps, and DFT finished it. No distortion of lower symmetry was looked for, except any that an order of spins or orbitals brings, so the crystal may be unstable against one.", "The values with spin–orbit coupling rest on a further run, with no atom moved. All the others leave it out.", "The hull is built from a list of measured and predicted phases of these elements, in the same method. Most of those were relaxed by a learned potential and then loosely by DFT, which in a few left the potential's cell as it was.", "In our tests the cohesive energies of 22 transition metals missed by 0.4 eV per atom on average, and a compound carries its elements' errors in proportion.", "The states at the Fermi level are averaged over about 0.1 eV.", "A label such as Sn1 counts that element's sites, in the structure's order.", "The formation energy is relative to double hcp La, fcc Pt, fcc Au and grey Sn.", "r²SCAN puts grey tin, the reference for Sn, about 0.1 eV per atom too far below white tin, the metal (against the real difference in Mehl et al., arXiv:2010.07168). So a metal's formation energy can be about 0.1 eV too high for each Sn atom, as our fit to measured intermetallics also finds, with a wide scatter. That changes its energy above the hull only where elemental Sn is a competing phase."], "structure": {"origin_choice": 2, "cell": {"a": 4.649, "c": 10.838}, "sites": [["La", "2c", 0.25, 0.25, 0.2475], ["Pt", "2c", 0.25, 0.25, 0.6215], ["Au", "2a", 0.75, 0.25, 0], ["Sn", "2b", 0.75, 0.25, 0.5], ["Sn", "2c", 0.25, 0.25, 0.8618]], "relaxed_in": "r²SCAN", "before_relaxation": {"source": "a guess, made by putting other elements into a known structure and scaling its cell", "space_group": "P4/nmm", "origin_choice": 2, "cell": {"a": 4.688, "c": 10.892}, "sites": [["La", "2c", 0.25, 0.25, 0.2546], ["Pt", "2c", 0.25, 0.25, 0.6176], ["Au", "2a", 0.75, 0.25, 0], ["Sn", "2b", 0.75, 0.25, 0.5], ["Sn", "2c", 0.25, 0.25, 0.8565]]}}, "values": {"formation_energy_eV_per_atom": -0.872, "energy_above_hull_meV_per_atom": 0, "cohesive_energy_eV_per_atom": 4.78, "band_gap_eV": 0.0, "states_at_fermi_level_per_eV_per_atom": 0.35, "unenhanced_sommerfeld_coefficient_mJ_per_K2_per_mol_of_atoms": 0.81, "density_g_per_cm3": 10.9, "volume_Å3_per_atom": 23.42, "magnetic_order": "none", "formation_energy_with_spin_orbit_eV_per_atom": -0.867, "band_gap_with_spin_orbit_eV": 0.0, "states_at_fermi_level_with_spin_orbit_per_eV_per_atom": 0.35, "dimensions_of_bonding": 3, "is_polar": false, "nearest_neighbours_Å": {"Pt–Sn": 2.6, "Au–Sn": 2.77, "La–Sn": 3.49}, "neighbours": {"La": "8 Sn (4 at 3.49 and 4 at 3.59 Å), 4 Au at 3.55 Å and 4 Pt at 3.58 Å [1 more Sn at 4.18 Å]", "Pt": "5 Sn (1 at 2.60 and 4 at 2.67 Å) and 4 La at 3.58 Å", "Au": "4 Sn at 2.77 Å, 4 Au at 3.29 Å and 4 La at 3.55 Å", "Sn1": "4 Pt at 2.67 Å, 4 Sn at 3.29 Å and 4 La at 3.59 Å", "Sn2": "1 Pt at 2.60 Å, 4 Au at 2.77 Å and 4 La at 3.49 Å [1 more La at 4.18 Å]"}, "lowest_mixture_of_other_formulas": [{"formula": "La3Pt4Sn6", "space_group": "P2_1/m", "share_of_atoms": 0.51, "formation_energy_eV_per_atom": -0.992, "structure_is_by_analogy": true}, {"formula": "LaAu2Sn2", "space_group": "P2_1/m", "share_of_atoms": 0.304, "formation_energy_eV_per_atom": -0.669, "structure_is_from": "our own calculations"}, {"formula": "La14Au51", "space_group": "P-6", "share_of_atoms": 0.1, "formation_energy_eV_per_atom": -0.712, "structure_is_from": "the Materials Project"}, {"formula": "PtSn", "space_group": "P6_3/mmc", "share_of_atoms": 0.086, "formation_energy_eV_per_atom": -0.607, "structure_is_from": "the Materials Project"}], "energy_above_that_mixture_meV_per_atom": -40}, "notes_on_the_results": {"notes": ["Another structure of this formula, one from OQMD in space group P2_1/m, is level with the crystal, and has nearly the same volume.", "No lower state came from starting with parallel or opposed spins."]}, "run_times": {"relaxation_and_ground_state": ["The learned potential PET-MAD, first guess at the structure, which DFT may not use (10 atoms): 11 s on 4 vCPUs (AMD EPYC).", "r²SCAN single point, 9 runs: from 12 s (10 atoms, 128 k-points, spin-polarised, light settings) to 70 s (20 atoms, 64 k-points, spin-polarised, light settings) on 4 vCPUs, summing to 3.9 min.", "r²SCAN single point, 2 runs (20 atoms, 64 k-points, spin-polarised, light settings): 12 to 25 s each on 16 vCPUs.", "r²SCAN relaxation (10 atoms, 192 k-points, 5 steps): 8 s on 16 vCPUs (Intel Xeon).", "r²SCAN single point with band energies (10 atoms, 196 k-points, bands at 111 k-points): 16 s on 16 vCPUs (Intel Xeon).", "r²SCAN single point with density of states (10 atoms, 147 k-points, 1,176-point k-mesh for the density of states): 14 s on 16 vCPUs (Intel Xeon).", "r²SCAN+SOC single point with density of states (10 atoms, 147 k-points, 1,176-point k-mesh for the density of states): 56 s on 16 vCPUs (Intel Xeon).", "Together these used 51 vCPU-minutes."]}}